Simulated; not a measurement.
{"formula": "Ca2IrGe3", "space_group": "Fmmm", "property": "orbital make-up of the electronic states", "method": {"name": "r²SCAN, with Löwdin's projections of the states", "program": "our DFT code", "known_error": "In our tests on 61 crystals, our DFT code and VASP agreed within 0.05 eV on a centre and 1 point on a share nine times in ten, but another choice of orbitals often changes a share by 10 to 60% of itself, and typically moves a centre by 0.1 eV, or by 0.3 for an early metal's d and 0.7 for a metal's p."}, "notes": ["Our DFT code projects the states on free atoms' orbitals, made orthogonal by Löwdin's method, and our own script averages over energy, so counts and shares are approximate.", "A shell's centre is the mean energy of the middle 80% of its filled states, over all its element's atoms, and its marks are the means around their 10% and 90% points. Its count includes its share of the bonds, so a formally empty shell has one too.", "Energies are from the Fermi level, and states are counted down to −12 eV, or −17 for Ge 4s and Ge 4p. A shell may have gaps between its marks, so its centre is a mean and needn't be a level. Weight in a distant band can pull a mark far out, and the centre too.", "Densities of states are of both spins, and are converged to about 5%, except beside narrow peaks and in dips. Those at the Fermi level are averaged over about 0.1 eV, so beside a steep edge they take in its tail.", "The rest of the states lies in shells that aren't named, such as most elements' outer s, or in no orbital, as between the atoms. Most metals' empty p shells aren't projected on, so their neighbours' counts and shares take in part of that weight.", "The empty d shell of Ca is projected on for the shares, and not for the counts.", "The d shell of Ca is wide enough to take in part of the neighbours' states, so its weight at the Fermi level can be too high.", "These states are calculated without spin–orbit coupling, which would split Ir 5d."], "structure": {"cell": {"a": 8.431, "b": 8.698, "c": 14.551}, "sites": [["Ca", "8f", 0.25, 0.25, 0.25], ["Ca", "8h", 0, 0.2409, 0], ["Ir", "8i", 0, 0, 0.1659], ["Ge", "8i", 0, 0, 0.3282], ["Ge", "16n", 0.2446, 0, 0.0857]], "relaxed_in": "r²SCAN", "starting_structure": "a calculated one from the Alexandria database"}, "values": {"filled_shells": {"Ir 5d": {"electrons_per_atom": 8.4, "centre_eV": -2.39, "lower_mark_eV": -4.4, "upper_mark_eV": -0.9}, "Ge 4s": {"electrons_per_atom": 1.5, "centre_eV": -8.76, "lower_mark_eV": -11.1, "upper_mark_eV": -3.1}, "Ge 4p": {"electrons_per_atom": 3.2, "centre_eV": -3.04, "lower_mark_eV": -7.0, "upper_mark_eV": -0.7}}, "states_at_the_fermi_level_per_eV_per_atom": 0.54, "mean_states_per_eV_per_atom_in_ranges_from_the_fermi_level": {"−1.5 to 0 eV": 0.55, "−0.3 to 0 eV": 0.45, "0 to 0.3 eV": 0.48, "0 to 1.5 eV": 0.3}, "shares_at_the_fermi_level_percent": {"Ge 4p": 45, "Ir 5d": 26, "Ca 3d": 20, "Ge 4s": 2, "the rest": 8}, "states_at_the_fermi_level_per_eV_per_atom_of_its_element": {"Ca 3d": 0.32, "Ir 5d": 0.83, "Ge 4s": 0.017, "Ge 4p": 0.48}}, "ground_state": {"method": "r²SCAN", "program": "our DFT code", "energy_above_hull_meV_per_atom": 66, "magnetic_order": "none"}, "notes_on_the_results": {"notes": ["Within 1.5 eV of the Fermi level the density of states, per eV and atom and averaged over about 0.1 eV, is highest (0.86) at −0.90 eV. It stays above half of that from −2.08 to −0.63 eV, which reaches beyond those 1.5 eV. Within 1.5 eV of the Fermi level it is lowest (0.14) at +1.05 eV."]}, "run_times": {"this_property": ["Our DFT code, r²SCAN single point with density of states, 2 runs (12 atoms, 7×7×7 k-mesh, 12×12×12 k-mesh for the density of states): 38 to 52 s each on 16 vCPUs (AMD EPYC).", "Of these, the runs added for the analysis of the shells (methods run: r²SCAN) used 14 vCPU-minutes.", "Of these, the runs added for the analysis of the Fermi level (methods run: r²SCAN) used 10 vCPU-minutes.", "A calculation may also rest on runs that weren't added for it."]}}